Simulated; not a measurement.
{"formula": "Ti2CrIn", "space_group": "P4/mmm", "property": "magnetic ordering temperature, exchange couplings and magnons", "method": {"name": "r²SCAN linear response, with a classical Monte Carlo", "program": "The DFT code and UppASD 6.0.2"}, "notes": ["The spins are turned slightly, with all the electrons free to relax, and the energy is mapped on E = −Σ J e·e over pairs of unit vectors, so a positive J favours parallel spins.", "The Curie–Weiss temperature is much rougher than an ordering temperature, and can have the wrong sign where couplings compete.", "A coupling's neighbours are the number of such pairs that an atom of its first site has, on average.", "The remaining notes are on the crystal's structure and ground state.", "r²SCAN puts the magnetic metals Cr, Fe and Co too low in energy beside many of their compounds, so one that has been made can seem unstable, most of all where that element is among its competing phases.", "r²SCAN can give a metal moments that are too large, or that the real one lacks, and can choose the wrong order."], "caution": "Some of these results are doubtful; see the notes after them.", "structure": {"cell": {"a": 3.188, "c": 6.493}, "sites": [["Ti", "2g", 0, 0, 0.2097], ["Cr", "1c", 0.5, 0.5, 0], ["In", "1d", 0.5, 0.5, 0.5]], "relaxed_in": "r²SCAN", "starting_structure": "a calculated one from the Alexandria database"}, "values": {"neel_temperature_K": 585, "mean_field_temperature_K": 737, "curie_weiss_temperature_K": 560, "model_keeps_the_order": true, "magnon_bandwidth_meV": 486, "fastest_magnon_speed_km_per_s": 62, "slowest_magnon_speed_km_per_s": 48, "mean_spins_by_hirshfeld_partitioning_μB": {"Cr": 1.03}, "chief_couplings": [{"pair": "Cr–Cr", "distance_Å": 3.19, "neighbours": 4, "spins": "parallel", "J_meV": 24.5}, {"pair": "Cr–Cr", "distance_Å": 4.51, "neighbours": 4, "spins": "parallel", "J_meV": 14.2}, {"pair": "Cr–Cr", "distance_Å": 6.49, "neighbours": 2, "spins": "opposed", "J_meV": -1.7}, {"pair": "Cr–Cr", "distance_Å": 7.13, "neighbours": 8, "spins": "parallel", "J_meV": 0.7}, {"pair": "Cr–Cr", "distance_Å": 7.23, "neighbours": 8, "spins": "opposed", "J_meV": -0.8}, {"pair": "Cr–Cr", "distance_Å": 7.91, "neighbours": 8, "spins": "opposed", "J_meV": -0.5}]}, "ground_state": {"method": "r²SCAN", "program": "dft", "energy_above_hull_meV_per_atom": 35, "magnetic_order": "antiferromagnetic"}, "notes_on_the_results": {"notes": ["In this calculation it is a metal. The moment on Ti (0.60 μB) counts as induced, and not as a spin. Induced moments are by Hirshfeld's partitioning. The spins of Cr are given the atoms' own moments, by Hirshfeld's partitioning, since the DFT code's figure for the moment that turns with each is much smaller, or of the other sign. The magnons depend on that choice, and are rough.", "All of one atom's couplings add up to: Cr +191 meV. In such a sum each counts as positive where it favours this order. The model fades them out between 12 and 24 Å, and each sum is of the faded ones, though the chief couplings are given whole. In the model, parallel spins lie 23 meV per spin above this order, with the structure held.", "In the model this order is stable against every small turn, so no spiral, canting or other order lies lower.", "Moments this small change their size as they turn, which the model leaves out, so the temperatures may be wrong by a factor of two or more.", "The magnons are from linear spin-wave theory without anisotropy. The higher magnons would be broadened by the electrons' spin flips. The model holds these small moments at a fixed size, so its magnons may be far off.", "The response is on a k-mesh of 648 points, with a smearing of 0.1 eV.", "A metal's distant couplings converge slowly. In our test on 142 metals of up to 16 atoms, by the force theorem, a k-mesh 1.5 times as fine, with the couplings faded out by 36 Å, changed the mean-field temperature by a median 1%. It changed those stiffnesses and magnon speeds that we would give as values by a median 3%, and one in ten by over 14%, and it reversed the order's stability against small turns in 9 of the metals."]}, "run_times": {"this_property": ["r²SCAN single point (8 atoms, 144 k-points, spin-polarised, light settings): 8 s on 4 vCPUs (AMD EPYC).", "r²SCAN single point with exchange couplings (8 atoms, 648 k-points, spin-polarised): 3.1 min on 8 vCPUs (Intel Xeon).", "UppASD, classical Heisenberg Monte Carlo temperature scan with the model's ground state and spin waves (2 spins and 894 couplings per cell, supercells of some thousands of spins): 7.3 min on 2 vCPUs (Intel Xeon).", "Together these used 40 vCPU-minutes."]}}